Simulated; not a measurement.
{"formula": "Ba2NiMnClF7", "space_group": "P2_1/m", "property": "refractive index and optical absorption", "method": {"name": "r²SCAN+U by independent particles, moved to HSE06's gap, without excitons, local fields, phonons or spin–orbit coupling", "program": "dft", "known_error": "We have no test on magnets, and in our tests on 54 other crystals with direct gaps over 1.2 eV, it missed the refractive index measured below the gap by 3% on average."}, "notes": ["In a magnet one shift for all transitions is crude, and those within an ion's own shell, which colour many such crystals, are missing.", "The onsets share the error of HSE06's gap. In our tests on 44 magnetic insulators of 3d metals, HSE06 missed the measured gap, mostly an edge of absorption, by 0.7 eV on average, and was usually too wide.", "The remaining notes are on the crystal's structure and ground state.", "In our tests on five chlorides and bromides, the gap in r²SCAN with a U was up to 1.5 eV too narrow. We have tested no fluoride, whose gap may be several eV too narrow.", "r²SCAN+U can choose the wrong magnetic order, or give one to a crystal that really has none."], "caution": "The crystal's structure or ground state is in some doubt; see the notes after the results.", "values": {"refractive_index_at_long_wavelengths": 1.6, "electronic_permittivity": 2.56, "refractive_index_at_589_nm": 1.62, "refractive_index_at_589_nm_by_polarisation": {"nearly perpendicular to the bc plane": 1.59, "along b": 1.61, "at 5° from c": 1.65}, "birefringence_at_long_wavelengths": 0.047, "birefringence_at_589_nm": 0.052, "abbe_number": 58, "onset_of_direct_absorption_at_1_per_μm_eV": 4.86, "onset_above_band_gap_eV": 0.14, "onset_of_direct_absorption_at_10_per_μm_eV": 5.22, "direct_absorption_at_589_nm_per_μm": 0, "efficiency_of_an_ideal_solar_cell_0.5_μm_thick_by_direct_absorption_percent": 0.0}, "structure": {"cell": {"a": 7.693, "b": 5.84, "c": 8.937, "beta": 106.12}, "sites": [["Ba", "2e", 0.1628, 0.25, 0.4072], ["Ba", "2e", 0.1984, 0.25, 0.9267], ["Ni", "2e", 0.6915, 0.25, 0.833], ["Mn", "2e", 0.6654, 0.25, 0.2676], ["Cl", "2e", 0.6185, 0.25, 0.5457], ["F", "2e", 0.7608, 0.25, 0.0668], ["F", "4f", 0.1387, 0.0033, 0.6526], ["F", "4f", 0.1244, 0.508, 0.1574], ["F", "4f", 0.5149, 0.0025, 0.8371]], "relaxed_in": "r²SCAN+U (U = 2.4 eV on Ni and 1.7 eV on Mn)", "starting_structure": "a measured one from the Crystallography Open Database"}, "ground_state": {"method": "r²SCAN+U", "program": "dft", "energy_above_hull_meV_per_atom": 0, "magnetic_order": "ferrimagnetic", "kind_of_order_is_decided_in_this_method": false}, "notes_on_the_results": {"notes": ["Every transition is moved up by 1.26 eV, which makes the least direct gap 4.72 eV, as in HSE06. That is also its band gap.", "The transition across r²SCAN+U's least direct gap, at Γ, is forbidden or nearly so: its Kane energy 2|p|²/m is under 0.01 eV. No transition at that point up to 3.0 eV higher has a mean Kane energy of 1 eV.", "Some polarisation reaches 1 per μm at 4.73 eV, and at 5.26 eV all of them do, a spread of 0.53 eV. The first polarisation lies along b and the last nearly perpendicular to the bc plane, 90° apart. In between, the strongest absorption falls back to 0.00 per μm, at 5.11 eV.", "Up to 12 eV, the mean ε₂, smoothed, has peaks of 1.3 at 5.3 eV and 2.3 at 10.2 eV.", "The remaining notes are on the crystal's structure and ground state.", "The magnetic order is undecided, since the lowest states are too close to rank with confidence."]}, "run_times": {"this_property": ["HSE06 single point with band energies (24 atoms, 18 k-points, bands at 6 k-points, spin-polarised): 72 s on 16 vCPUs (AMD EPYC).", "r²SCAN+U single point with independent-particle optics, 2 runs (24 atoms, 120 k-points, spin-polarised): 77 s (1 k-point for the optics, 80 empty bands) and 40 min (119 empty bands) on 16 vCPUs (AMD EPYC).", "Together these used 11 vCPU-hours."]}}